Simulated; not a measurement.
{"material": "HfGe on InAlAs₂(001)", "family": "metallic compounds on III–V and II–VI semiconductors", "design": {"semiconductor": "InAlAs2", "face": "(001)", "contact": "HfGe"}, "name": "HfGe on InAlAs₂(001)", "semiconductor": "InAlAs2", "semiconductor_face": "(001)", "contact": "HfGe", "contact_structure": "FeB type", "contact_space_group": "Pnma", "spin": "none, so any magnetic order is left out", "terminating_element": null, "segregated_element": null, "method": "Periodic cells of alternating semiconductor and contact, each with two interfaces and its own orientation of the contact, which takes the strain. The learned potential PET-MAD chose each cell's endings and arrangement. Our DFT code then relaxed all but the semiconductor's middle in r²SCAN (PAW, 480 eV). A barrier joins r²SCAN's Fermi level to the bulk's HSE06 band edges through the electrostatic potential in that middle, with spin–orbit coupling in the valence edge. It and the interface energy are means of the cell's two interfaces. The interface energy is against the bulk semiconductor and the strained contact, whose strain energy is the learned potential's, at the chemical potentials given, which are in the middle of any range that is left free, and against the pure element for any added atoms. That with no reservoir has each cell at the potentials that favour it least, of those that the two crystals allow with the difference between the two mixed elements held as given. A relaxation has settled once its forces are under 0.12 eV/Å and the next step promises under 0.03 eV, or once they are under 0.35 eV/Å and two steps have gained under 0.03 eV.", "check_against_measurements": {"summary": "This method failed its comparison with measurements on such contacts. Against 47 published barriers of cleanly laid contacts on III–V crystals, nearly all pure metals and two on an antimony-covered face, it was 0.30 eV off (root mean square), and 0.19 eV too low on average. The difference between two contacts on one crystal was 0.22 eV off, which is worse than the 0.17 eV of predicting none, though the difference between two semiconductors under one metal did beat that. These compounds, the ordered alloys and interface energies are unchecked. So these values are this method's, and aren't known to be a real contact's.", "properties": {}}, "notes": ["arsenic's chemical potential is against its layers as r²SCAN relaxed them, which lie much further apart than in grey arsenic", "every interface is clean and at 0 K; the search lets the outer 3 to 4 Å of each crystal mix, which for a reactive metal can take up most or all of the contact, as that may be only 11 Å thick", "the search is short and can miss the lowest arrangement, and the barriers have no image lowering or band bending", "the k-mesh is shifted to leave out the zone's centre, so states at a band's very edge aren't sampled; a negative barrier means that the Fermi level lies in the band, and its size is rough", "VASP supplied the band edges' small steps from the k-mesh to the true extrema, and the spin–orbit shift", "the two mixed elements' chemical potentials differ as the energies of formation of InAs and AlAs do, or as nearly as the contact allows", "InAlAs₂ is an ordered crystal, which stands for the alloy with equal parts"], "caution": "Some of these results are doubtful; see the notes after them.", "electron_barrier_eV": 0.51, "hole_barrier_eV": 0.85, "hse06_band_gap_eV": 1.36, "interface_energy_J_per_m2": 0.59, "interface_energy_with_no_reservoir_J_per_m2": 1.29, "values_are": "means over the cells", "cells_without_a_result": 0, "barrier_standard_error_eV": 0.08, "barrier_standard_error_is": "from these cells' scatter", "chemical_potentials_against_the_elements_eV": {"In": -0.37, "Al": -0.85, "As": -0.37, "Hf": -0.69, "Ge": -0.69}, "cells": [{"contact_face": "(100)", "contact_strains_percent": [4.6, -5.0], "area_angstrom2": 103.6, "formula": "Al23As55Ge30Hf41In24", "electron_barrier_eV": 0.72, "hole_barrier_eV": 0.64, "interface_energy_J_per_m2": 0.7, "depth_of_the_deepest_atom_whose_bonding_differs_from_the_bulks_angstrom": 4.3, "k_mesh": [4, 2, 1], "largest_force_eV_per_angstrom": 0.088, "relaxation_settled": true, "thickest_mixed_layer_angstrom": 1.0, "contact_atoms": 71, "contact_atoms_over_3.6_angstrom_from_the_semiconductors": 48, "structure_from_the_learned_potential": {"lattice_angstrom": [[4.156, 8.311, 0.0], [-8.311, 8.311, 0.0], [4.013, -3.694, 38.029]], "species": ["Ge", "Ge", "Ge", "Ge", "Ge", "Ge", "Ge", "Ge", "Ge", "Ge", "Hf", "Hf", "Hf", "Hf", "Hf", "Hf", "Hf", "Hf", "Hf", "Hf", "As", "As", "As", "As", "As", "As", "As", "In", "In", "In", "In", "In", "In", "As", "As", "As", "As", "As", "As", "Al", "Al", "Al", "Al", "Al", "Al", "As", "As", "As", "As", "As", "As", "In", "In", "In", "In", "In", "In", "As", "As", "As", "As", "As", "As", "Al", "Al", "Al", "Al", "Al", "Al", "As", "As", "As", "As", "As", "As", "In", "In", "In", "In", "In", "In", "As", "As", "As", "As", "As", "As", "Al", "Al", "Al", "Al", "Al", "Al", "As", "As", "As", "As", "As", "As", "In", "In", "In", "In", "In", "In", "As", "As", "As", "As", "As", "Al", "Al", "Al", "Al", "As", "Hf", "As", "Al", "As", "As", "As", "As", "As", "Hf", "Hf", "Hf", "Hf", "Hf", "Hf", "Hf", "Hf", "Hf", "Hf", "Ge", "Ge", "Ge", "Ge", "Ge", "Ge", "Ge", "Ge", "Ge", "Ge", "Hf", "Hf", "Hf", "Hf", "Hf", "Hf", "Hf", "Hf", "Hf", "Hf", "Ge", "Ge", "Ge", "Ge", "Ge", "Ge", "Ge", "Ge", "Ge", "Ge", "Hf", "Hf", "Hf", "Hf", "Hf", "Hf", "Hf", "Hf", "Hf", "Hf"], "cartesian_positions_angstrom": [[-0.098, 9.505, -15.924], [-2.508, 14.46, -15.858], [-5.876, 12.786, -15.854], [-0.847, 2.829, -15.871], [-3.387, 7.794, -15.848], [-4.939, 15.192, -15.171], [-0.028, 5.212, -15.133], [-5.83, 8.604, -15.054], [-2.522, 10.223, -15.042], [-3.274, 3.519, -14.98], [2.137, 9.176, -14.43], [-1.133, 7.54, -14.356], [-3.669, 12.595, -14.28], [-4.472, 5.823, -14.268], [-7.017, 10.966, -14.175], [1.735, 5.995, -13.277], [-7.385, 7.554, -13.174], [-4.045, 9.086, -13.106], [-0.728, 10.704, -13.16], [-1.456, 4.198, -13.041], [-2.742, 6.686, -12.447], [-0.469, 1.48, -12.427], [0.535, 8.348, -12.436], [-1.887, 13.135, -12.334], [-5.097, 11.618, -12.334], [0.828, 4.186, -11.561], [-5.788, 8.397, -11.272], [-2.29, 10.28, -10.584], [-2.166, 2.626, -10.374], [2.178, 6.508, -10.42], [-1.963, 5.654, -10.142], [-6.135, 6.152, -9.989], [-6.354, 10.492, -9.837], [-0.132, 10.377, -8.818], [-4.187, 14.546, -8.594], [0.125, 6.268, -8.664], [-4.057, 10.463, -8.57], [-4.009, 6.13, -8.521], [-0.245, 2.124, -8.512], [-0.009, 12.346, -7.261], [-4.108, 8.323, -7.265], [-4.129, 12.496, -7.201], [-0.042, 0.016, -7.228], [0.006, 4.215, -7.231], [-0.018, 8.354, -7.354], [-2.055, 12.47, -5.886], [-6.224, 8.316, -5.938], [-6.225, 12.464, -5.896], [2.028, 8.308, -5.917], [-2.085, 4.152, -5.9], [-2.046, 8.319, -5.92], [-2.078, 10.389, -4.298], [-6.233, 6.233, -4.298], [-6.233, 10.389, -4.298], [2.078, 6.233, -4.298], [2.078, 10.389, -4.298], [-2.078, 6.233, -4.298], [0.0, 10.389, -2.695], [-4.156, 6.233, -2.695], [-4.156, 10.389, -2.695], [-4.156, 14.545, -2.695], [0.0, 2.078, -2.695], [0.0, 6.233, -2.695], [0.0, 12.467, -1.348], [-4.156, 8.311, -1.348], [-4.156, 12.467, -1.348], [0.0, 0.0, -1.348], [0.0, 4.156, -1.348], [0.0, 8.311, -1.348], [-2.078, 12.467, 0.0], [-6.233, 8.311, 0.0], [-6.233, 12.467, 0.0], [2.078, 8.311, 0.0], [-2.078, 4.156, 0.0], [-2.078, 8.311, 0.0], [-2.078, 10.389, 1.603], [-6.233, 6.233, 1.603], [-6.233, 10.389, 1.603], [2.078, 6.233, 1.603], [2.078, 10.389, 1.603], [-2.078, 6.233, 1.603], [0.0, 10.389, 3.206], [-4.156, 6.233, 3.206], [-4.156, 10.389, 3.206], [-4.156, 14.545, 3.206], [0.0, 2.078, 3.206], [0.0, 6.233, 3.206], [0.0, 12.467, 4.554], [-4.156, 8.311, 4.554], [-4.156, 12.467, 4.554], [0.0, 0.0, 4.554], [0.0, 4.156, 4.554], [0.0, 8.311, 4.554], [-2.081, 12.521, 5.89], [-6.257, 8.315, 5.932], [-6.226, 12.446, 5.92], [2.084, 8.224, 5.898], [-2.074, 4.112, 5.893], [-2.073, 8.343, 5.92], [-2.653, 14.561, 7.499], [-2.053, 1.995, 7.441], [-2.093, 6.214, 7.439], [2.675, 6.171, 7.516], [-2.037, 10.466, 7.482], [-6.294, 10.386, 7.564], [0.236, 6.177, 8.85], [-4.416, 6.277, 8.879], [-4.112, 10.585, 9.091], [0.084, 10.487, 9.125], [-0.125, 1.97, 9.218], [-4.07, 8.378, 10.105], [0.04, 8.234, 10.138], [-0.23, 4.21, 10.25], [-4.105, 4.373, 10.375], [-4.505, 14.664, 11.093], [-4.185, 12.113, 11.34], [-1.975, 8.327, 11.476], [-0.018, 0.638, 11.473], [-5.863, 8.474, 11.741], [1.547, 3.35, 11.739], [-2.15, 4.935, 11.809], [-1.611, 12.406, 12.211], [1.057, 7.8, 12.308], [-0.464, 9.993, 13.11], [-2.713, 14.785, 13.164], [2.184, 5.452, 13.194], [-0.761, 3.216, 13.19], [-3.734, 8.521, 13.31], [-0.918, 6.707, 13.84], [-6.413, 10.083, 13.976], [-3.938, 4.938, 14.086], [2.764, 8.518, 14.184], [-3.222, 11.676, 14.32], [1.447, 10.722, 14.92], [-5.139, 7.226, 15.1], [-1.824, 9.021, 15.11], [0.71, 4.167, 15.122], [-4.356, 14.086, 15.157], [1.412, 6.63, 15.678], [-7.517, 8.153, 15.701], [-1.766, 4.82, 15.709], [-0.962, 11.472, 15.781], [-4.375, 9.795, 15.8], [-2.968, 7.144, 16.655], [-5.473, 12.184, 16.703], [0.36, 8.907, 16.678], [-2.144, 13.79, 16.703], [-0.47, 2.19, 16.625], [-3.358, 3.85, 17.702], [-5.879, 8.796, 17.76], [-0.056, 5.537, 17.716], [-2.571, 10.494, 17.726], [3.251, 7.195, 17.684], [-4.679, 6.459, 18.634], [1.09, 3.147, 18.616], [-1.368, 8.146, 18.61], [-3.887, 13.156, 18.664], [1.962, 9.836, 18.613], [-2.237, 5.756, 19.32], [-4.775, 10.746, 19.318], [1.077, 7.442, 19.332], [-1.409, 12.387, 19.308], [0.217, 0.752, 19.318], [-3.574, 8.411, 20.194], [2.187, 5.075, 20.183], [-0.24, 10.047, 20.213], [-2.73, 15.06, 20.204], [-1.088, 3.421, 20.213], [-3.97, 5.083, 21.26], [-6.512, 10.033, 21.274], [-0.658, 6.732, 21.292], [-3.171, 11.728, 21.247], [2.675, 8.38, 21.305]]}, "structure_relaxed_in_r2scan": {"lattice_angstrom": [[4.156, 8.311, 0.0], [-8.311, 8.311, 0.0], [4.018, -3.727, 38.005]], "species": ["Ge", "Ge", "Ge", "Ge", "Ge", "Ge", "Ge", "Ge", "Ge", "Ge", "Hf", "Hf", "Hf", "Hf", "Hf", "Hf", "Hf", "Hf", "Hf", "Hf", "As", "As", "As", "As", "As", "As", "As", "In", "In", "In", "In", "In", "In", "As", "As", "As", "As", "As", "As", "Al", "Al", "Al", "Al", "Al", "Al", "As", "As", "As", "As", "As", "As", "In", "In", "In", "In", "In", "In", "As", "As", "As", "As", "As", "As", "Al", "Al", "Al", "Al", "Al", "Al", "As", "As", "As", "As", "As", "As", "In", "In", "In", "In", "In", "In", "As", "As", "As", "As", "As", "As", "Al", "Al", "Al", "Al", "Al", "Al", "As", "As", "As", "As", "As", "As", "In", "In", "In", "In", "In", "In", "As", "As", "As", "As", "As", "Al", "Al", "Al", "Al", "As", "Hf", "As", "Al", "As", "As", "As", "As", "As", "Hf", "Hf", "Hf", "Hf", "Hf", "Hf", "Hf", "Hf", "Hf", "Hf", "Ge", "Ge", "Ge", "Ge", "Ge", "Ge", "Ge", "Ge", "Ge", "Ge", "Hf", "Hf", "Hf", "Hf", "Hf", "Hf", "Hf", "Hf", "Hf", "Hf", "Ge", "Ge", "Ge", "Ge", "Ge", "Ge", "Ge", "Ge", "Ge", "Ge", "Hf", "Hf", "Hf", "Hf", "Hf", "Hf", "Hf", "Hf", "Hf", "Hf"], "cartesian_positions_angstrom": [[-0.123, 9.574, -15.914], [-2.529, 14.53, -15.843], [-5.895, 12.854, -15.866], [-0.87, 2.878, -15.888], [-3.4, 7.853, -15.85], [-4.943, 15.197, -15.163], [-0.015, 5.221, -15.139], [-5.829, 8.619, -15.083], [-2.527, 10.231, -15.041], [-3.272, 3.53, -15.013], [2.127, 9.195, -14.448], [-1.119, 7.532, -14.372], [-3.66, 12.605, -14.285], [-4.463, 5.825, -14.279], [-6.997, 10.95, -14.241], [1.711, 6.002, -13.241], [-7.376, 7.599, -13.162], [-4.063, 9.063, -13.104], [-0.7, 10.703, -13.162], [-1.481, 4.21, -13.064], [-2.744, 6.691, -12.448], [-0.43, 1.48, -12.443], [0.526, 8.391, -12.423], [-1.854, 13.091, -12.326], [-5.083, 11.554, -12.379], [0.781, 4.149, -11.576], [-5.774, 8.394, -11.202], [-2.299, 10.281, -10.575], [-2.194, 2.579, -10.415], [2.257, 6.442, -10.404], [-1.972, 5.661, -10.15], [-6.119, 6.128, -10.012], [-6.386, 10.485, -9.826], [-0.14, 10.379, -8.793], [-4.147, 14.532, -8.567], [0.138, 6.241, -8.677], [-4.081, 10.464, -8.566], [-4.005, 6.122, -8.51], [-0.281, 2.119, -8.499], [0.001, 12.347, -7.244], [-4.118, 8.32, -7.269], [-4.126, 12.482, -7.187], [-0.042, 0.014, -7.224], [0.008, 4.202, -7.222], [-0.028, 8.336, -7.354], [-2.051, 12.467, -5.871], [-6.227, 8.315, -5.933], [-6.224, 12.464, -5.886], [2.023, 8.304, -5.912], [-2.078, 4.154, -5.884], [-2.056, 8.315, -5.914], [-2.078, 10.389, -4.298], [-6.233, 6.233, -4.298], [-6.233, 10.389, -4.298], [2.078, 6.233, -4.298], [2.078, 10.389, -4.298], [-2.078, 6.233, -4.298], [0.0, 10.389, -2.695], [-4.156, 6.233, -2.695], [-4.156, 10.389, -2.695], [-4.156, 14.545, -2.695], [0.0, 2.078, -2.695], [0.0, 6.233, -2.695], [0.0, 12.467, -1.348], [-4.156, 8.311, -1.348], [-4.156, 12.467, -1.348], [0.0, 0.0, -1.348], [0.0, 4.156, -1.348], [0.0, 8.311, -1.348], [-2.078, 12.467, 0.0], [-6.233, 8.311, 0.0], [-6.233, 12.467, 0.0], [2.078, 8.311, 0.0], [-2.078, 4.156, 0.0], [-2.078, 8.311, 0.0], [-2.078, 10.389, 1.603], [-6.233, 6.233, 1.603], [-6.233, 10.389, 1.603], [2.078, 6.233, 1.603], [2.078, 10.389, 1.603], [-2.078, 6.233, 1.603], [0.0, 10.389, 3.206], [-4.156, 6.233, 3.206], [-4.156, 10.389, 3.206], [-4.156, 14.545, 3.206], [0.0, 2.078, 3.206], [0.0, 6.233, 3.206], [0.0, 12.467, 4.554], [-4.156, 8.311, 4.554], [-4.156, 12.467, 4.554], [0.0, 0.0, 4.554], [0.0, 4.156, 4.554], [0.0, 8.311, 4.554], [-2.079, 12.517, 5.885], [-6.25, 8.323, 5.919], [-6.227, 12.444, 5.916], [2.08, 8.234, 5.892], [-2.073, 4.126, 5.888], [-2.072, 8.35, 5.926], [-2.65, 14.567, 7.494], [-2.057, 2.011, 7.44], [-2.086, 6.22, 7.451], [2.678, 6.18, 7.507], [-2.04, 10.474, 7.503], [-6.294, 10.383, 7.572], [0.236, 6.173, 8.854], [-4.405, 6.269, 8.886], [-4.119, 10.574, 9.112], [0.084, 10.501, 9.142], [-0.121, 1.963, 9.215], [-4.055, 8.362, 10.135], [0.053, 8.234, 10.158], [-0.246, 4.198, 10.262], [-4.103, 4.385, 10.417], [-4.469, 14.684, 11.053], [-4.214, 12.147, 11.335], [-1.936, 8.299, 11.512], [-0.05, 0.606, 11.483], [-5.88, 8.483, 11.736], [1.538, 3.375, 11.748], [-2.133, 4.979, 11.807], [-1.639, 12.384, 12.234], [1.098, 7.81, 12.32], [-0.408, 10.031, 13.166], [-2.727, 14.783, 13.151], [2.193, 5.475, 13.211], [-0.791, 3.22, 13.191], [-3.748, 8.494, 13.305], [-0.936, 6.724, 13.817], [-6.437, 10.084, 13.96], [-3.962, 4.928, 14.092], [2.786, 8.536, 14.247], [-3.254, 11.686, 14.337], [1.459, 10.752, 14.965], [-5.134, 7.213, 15.104], [-1.864, 9.057, 15.122], [0.697, 4.183, 15.108], [-4.365, 14.126, 15.166], [1.416, 6.623, 15.691], [-7.489, 8.14, 15.721], [-1.759, 4.807, 15.695], [-0.958, 11.451, 15.773], [-4.39, 9.786, 15.807], [-2.967, 7.141, 16.65], [-5.476, 12.193, 16.678], [0.362, 8.894, 16.658], [-2.134, 13.743, 16.679], [-0.455, 2.176, 16.596], [-3.349, 3.823, 17.718], [-5.862, 8.762, 17.795], [-0.05, 5.514, 17.728], [-2.572, 10.457, 17.736], [3.262, 7.19, 17.687], [-4.672, 6.431, 18.617], [1.108, 3.125, 18.596], [-1.346, 8.121, 18.604], [-3.89, 13.141, 18.641], [1.975, 9.81, 18.6], [-2.249, 5.767, 19.312], [-4.774, 10.754, 19.31], [1.081, 7.449, 19.322], [-1.421, 12.387, 19.294], [0.215, 0.766, 19.314], [-3.573, 8.409, 20.152], [2.194, 5.079, 20.15], [-0.238, 10.073, 20.174], [-2.737, 15.064, 20.157], [-1.085, 3.425, 20.173], [-3.994, 5.099, 21.252], [-6.512, 10.061, 21.254], [-0.667, 6.765, 21.274], [-3.192, 11.757, 21.238], [2.663, 8.421, 21.305]]}}, {"contact_face": "(011)", "contact_strains_percent": [-0.6, -5.7], "area_angstrom2": 86.3, "formula": "Al20As45Ge32Hf42In20", "electron_barrier_eV": 0.44, "hole_barrier_eV": 0.92, "interface_energy_J_per_m2": 0.54, "rough_electron_barriers_at_the_semiconductors_upper_and_lower_faces_from_the_field_in_its_middle_eV": [0.52, 0.36], "k_mesh": [4, 4, 1], "largest_force_eV_per_angstrom": 0.088, "relaxation_settled": true, "thickest_mixed_layer_angstrom": 0.7, "contact_atoms": 74, "contact_atoms_over_3.6_angstrom_from_the_semiconductors": 54, "structure_from_the_learned_potential": {"lattice_angstrom": [[4.156, 8.311, 0.0], [-8.311, 4.156, 0.0], [0.029, -1.666, 40.23]], "species": ["Hf", "Hf", "Hf", "Hf", "Ge", "Ge", "Ge", "Ge", "Ge", "Ge", "Ge", "Ge", "Hf", "Hf", "Hf", "Hf", "Hf", "Hf", "Hf", "Hf", "As", "As", "As", "As", "As", "Hf", "Hf", "In", "In", "In", "In", "As", "As", "As", "As", "As", "In", "Al", "Al", "Al", "Al", "Al", "As", "As", "As", "As", "As", "In", "In", "In", "In", "In", "As", "As", "As", "As", "As", "Al", "Al", "Al", "Al", "Al", "As", "As", "As", "As", "As", "In", "In", "In", "In", "In", "As", "As", "As", "As", "As", "Al", "Al", "Al", "Al", "Al", "As", "As", "As", "As", "As", "In", "In", "In", "In", "In", "As", "As", "As", "As", "As", "Al", "Al", "Al", "Al", "Al", "As", "As", "As", "As", "As", "Hf", "Hf", "Hf", "Hf", "Hf", "Hf", "Hf", "Hf", "Ge", "Ge", "Ge", "Ge", "Ge", "Ge", "Ge", "Ge", "Hf", "Hf", "Hf", "Hf", "Hf", "Hf", "Hf", "Hf", "Ge", "Ge", "Ge", "Ge", "Ge", "Ge", "Ge", "Ge", "Hf", "Hf", "Hf", "Hf", "Hf", "Hf", "Hf", "Hf", "Ge", "Ge", "Ge", "Ge", "Ge", "Ge", "Ge", "Ge", "Hf", "Hf", "Hf", "Hf"], "cartesian_positions_angstrom": [[-3.992, 10.316, -16.504], [0.834, 6.042, -16.493], [-1.99, 4.072, -16.436], [-5.412, 3.932, -16.45], [0.499, 3.361, -15.64], [2.377, 8.061, -15.562], [-3.848, 6.063, -15.608], [-1.571, 9.465, -15.572], [-5.633, 8.799, -15.038], [-7.686, 4.194, -14.876], [-3.683, 2.605, -14.745], [-1.31, 6.273, -14.793], [-1.212, 1.98, -14.064], [-6.046, 6.158, -14.088], [0.272, 8.254, -13.894], [-3.234, 8.102, -13.812], [-2.006, 11.006, -13.441], [0.414, 4.773, -13.377], [-3.09, 4.802, -13.332], [3.045, 6.664, -13.273], [-5.52, 8.119, -12.197], [2.17, 8.734, -11.815], [-1.446, 8.791, -11.837], [-5.281, 4.68, -11.854], [-1.29, 3.605, -11.72], [0.449, 1.528, -11.54], [-3.74, 2.329, -11.457], [-3.224, 10.705, -10.863], [-2.197, 6.289, -10.796], [1.792, 6.233, -10.522], [-5.596, 6.7, -9.934], [0.318, 1.964, -8.754], [-0.209, 6.218, -8.859], [-0.462, 10.486, -8.829], [-4.411, 10.301, -8.62], [-3.667, 6.258, -8.402], [-2.16, 2.089, -8.188], [-4.256, 4.17, -7.265], [-4.101, 8.328, -7.185], [0.05, -0.1, -7.302], [0.087, 4.194, -7.398], [-0.162, 8.277, -7.435], [-6.263, 4.148, -5.874], [-6.232, 8.323, -5.929], [2.01, 8.346, -6.046], [-2.044, 4.1, -5.999], [-2.049, 8.331, -5.869], [-2.078, 10.389, -4.298], [-6.233, 6.233, -4.298], [2.078, 6.233, -4.298], [-2.078, 2.078, -4.298], [-2.078, 6.233, -4.298], [-4.156, 2.078, -2.695], [-4.156, 6.233, -2.695], [-4.156, 10.389, -2.695], [0.0, 2.078, -2.695], [0.0, 6.233, -2.695], [-4.156, 4.156, -1.348], [-4.156, 8.311, -1.348], [0.0, 0.0, -1.348], [0.0, 4.156, -1.348], [0.0, 8.311, -1.348], [-6.233, 4.156, 0.0], [-6.233, 8.311, 0.0], [2.078, 8.311, 0.0], [-2.078, 4.156, 0.0], [-2.078, 8.311, 0.0], [-2.078, 10.389, 1.603], [-6.233, 6.233, 1.603], [2.078, 6.233, 1.603], [-2.078, 2.078, 1.603], [-2.078, 6.233, 1.603], [-4.156, 2.078, 3.206], [-4.156, 6.233, 3.206], [-4.156, 10.389, 3.206], [0.0, 2.078, 3.206], [0.0, 6.233, 3.206], [-4.156, 4.156, 4.554], [-4.156, 8.311, 4.554], [0.0, 0.0, 4.554], [0.0, 4.156, 4.554], [0.0, 8.311, 4.554], [-6.227, 4.125, 5.888], [-6.236, 8.272, 5.887], [2.065, 8.348, 5.916], [-2.079, 4.138, 5.908], [-2.068, 8.324, 5.943], [2.025, 6.218, 7.419], [-6.157, 6.186, 7.482], [-2.069, 6.207, 7.504], [-2.055, 10.419, 7.557], [-2.152, 2.101, 7.57], [0.048, 2.035, 9.027], [-4.242, 10.321, 9.037], [0.021, 6.243, 9.122], [-4.108, 6.17, 9.15], [-4.194, 2.293, 9.259], [4.023, 8.255, 10.298], [-0.126, 8.411, 10.339], [0.173, 4.092, 10.37], [-4.132, 8.272, 10.406], [-4.142, 4.387, 10.893], [1.959, 8.667, 11.718], [-6.519, 3.579, 11.745], [-6.151, 7.87, 11.805], [-1.728, 3.845, 11.826], [-2.125, 8.223, 11.93], [-5.784, 5.634, 13.285], [-2.597, 5.8, 13.349], [0.163, 7.576, 13.371], [3.782, 7.736, 13.395], [0.305, 4.248, 13.808], [-2.388, 2.181, 13.854], [-1.757, 10.322, 13.872], [-4.446, 8.479, 13.902], [0.066, 1.619, 14.732], [1.953, 6.161, 14.774], [-4.3, 4.033, 14.777], [-2.076, 7.799, 15.057], [-6.176, 7.103, 15.519], [0.09, 9.14, 15.53], [-1.824, 4.332, 15.529], [-3.829, 10.549, 15.598], [2.554, 8.369, 16.392], [-6.502, 4.362, 16.422], [-0.249, 6.386, 16.443], [-3.764, 6.238, 16.46], [-3.605, 2.871, 17.217], [-5.679, 9.119, 17.226], [-2.221, 9.228, 17.315], [-0.179, 2.966, 17.178], [-6.048, 6.402, 18.161], [0.234, 8.458, 18.142], [-2.072, 4.933, 18.143], [-4.159, 11.185, 18.151], [-1.822, 1.526, 18.753], [-3.92, 7.749, 18.77], [-5.788, 3.077, 18.777], [0.438, 5.095, 18.78], [-1.452, 7.052, 19.734], [-7.7, 4.976, 19.747], [-4.253, 5.076, 19.747], [1.979, 7.152, 19.746], [-1.375, 3.625, 20.455], [-3.442, 9.844, 20.45], [-0.015, 9.948, 20.437], [-6.246, 7.876, 20.468], [-3.774, 7.172, 21.418], [2.42, 9.253, 21.436], [0.182, 5.689, 21.426], [-6.075, 3.55, 21.414], [0.378, 2.308, 22.033], [-1.649, 8.527, 22.048], [-3.563, 3.734, 22.05], [2.691, 5.842, 22.043], [0.794, 7.816, 23.045], [-5.469, 5.707, 22.892], [-2.023, 5.787, 22.964], [-4.112, 12.054, 22.974]]}, "structure_relaxed_in_r2scan": {"lattice_angstrom": [[4.156, 8.311, 0.0], [-8.311, 4.156, 0.0], [0.033, -1.701, 40.276]], "species": ["Hf", "Hf", "Hf", "Hf", "Ge", "Ge", "Ge", "Ge", "Ge", "Ge", "Ge", "Ge", "Hf", "Hf", "Hf", "Hf", "Hf", "Hf", "Hf", "Hf", "As", "As", "As", "As", "As", "Hf", "Hf", "In", "In", "In", "In", "As", "As", "As", "As", "As", "In", "Al", "Al", "Al", "Al", "Al", "As", "As", "As", "As", "As", "In", "In", "In", "In", "In", "As", "As", "As", "As", "As", "Al", "Al", "Al", "Al", "Al", "As", "As", "As", "As", "As", "In", "In", "In", "In", "In", "As", "As", "As", "As", "As", "Al", "Al", "Al", "Al", "Al", "As", "As", "As", "As", "As", "In", "In", "In", "In", "In", "As", "As", "As", "As", "As", "Al", "Al", "Al", "Al", "Al", "As", "As", "As", "As", "As", "Hf", "Hf", "Hf", "Hf", "Hf", "Hf", "Hf", "Hf", "Ge", "Ge", "Ge", "Ge", "Ge", "Ge", "Ge", "Ge", "Hf", "Hf", "Hf", "Hf", "Hf", "Hf", "Hf", "Hf", "Ge", "Ge", "Ge", "Ge", "Ge", "Ge", "Ge", "Ge", "Hf", "Hf", "Hf", "Hf", "Hf", "Hf", "Hf", "Hf", "Ge", "Ge", "Ge", "Ge", "Ge", "Ge", "Ge", "Ge", "Hf", "Hf", "Hf", "Hf"], "cartesian_positions_angstrom": [[-4.023, 10.352, -16.521], [0.837, 6.063, -16.527], [-1.999, 4.086, -16.489], [-5.426, 3.969, -16.482], [0.474, 3.354, -15.672], [2.315, 8.077, -15.541], [-3.854, 6.064, -15.611], [-1.631, 9.507, -15.6], [-5.65, 8.822, -15.055], [-7.733, 4.24, -14.87], [-3.738, 2.641, -14.771], [-1.324, 6.274, -14.86], [-1.272, 2.007, -14.097], [-6.05, 6.174, -14.124], [0.16, 8.276, -13.904], [-3.281, 8.126, -13.86], [-2.059, 11.019, -13.448], [0.361, 4.747, -13.428], [-3.061, 4.827, -13.318], [2.981, 6.666, -13.253], [-5.573, 8.127, -12.252], [2.03, 8.699, -11.879], [-1.575, 8.811, -11.825], [-5.264, 4.709, -11.914], [-1.296, 3.564, -11.744], [0.45, 1.323, -11.779], [-3.849, 2.382, -11.594], [-3.296, 10.711, -10.857], [-2.282, 6.318, -10.724], [1.835, 6.159, -10.431], [-5.819, 6.683, -9.945], [0.316, 1.973, -8.424], [-0.215, 6.221, -8.812], [-0.297, 10.455, -8.748], [-4.34, 10.339, -8.544], [-3.824, 6.268, -8.437], [-1.956, 2.005, -9.462], [-4.123, 4.124, -7.256], [-4.073, 8.32, -7.164], [0.02, -0.124, -7.139], [0.031, 4.236, -7.284], [-0.033, 8.306, -7.401], [-6.184, 4.139, -5.872], [-6.214, 8.329, -5.903], [2.023, 8.31, -5.937], [-2.037, 4.142, -5.912], [-1.997, 8.327, -5.874], [-2.078, 10.389, -4.298], [-6.233, 6.233, -4.298], [2.078, 6.233, -4.298], [-2.078, 2.078, -4.298], [-2.078, 6.233, -4.298], [-4.156, 2.078, -2.695], [-4.156, 6.233, -2.695], [-4.156, 10.389, -2.695], [0.0, 2.078, -2.695], [0.0, 6.233, -2.695], [-4.156, 4.156, -1.348], [-4.156, 8.311, -1.348], [0.0, 0.0, -1.348], [0.0, 4.156, -1.348], [0.0, 8.311, -1.348], [-6.233, 4.156, 0.0], [-6.233, 8.311, 0.0], [2.078, 8.311, 0.0], [-2.078, 4.156, 0.0], [-2.078, 8.311, 0.0], [-2.078, 10.389, 1.603], [-6.233, 6.233, 1.603], [2.078, 6.233, 1.603], [-2.078, 2.078, 1.603], [-2.078, 6.233, 1.603], [-4.156, 2.078, 3.206], [-4.156, 6.233, 3.206], [-4.156, 10.389, 3.206], [0.0, 2.078, 3.206], [0.0, 6.233, 3.206], [-4.156, 4.156, 4.554], [-4.156, 8.311, 4.554], [0.0, 0.0, 4.554], [0.0, 4.156, 4.554], [0.0, 8.311, 4.554], [-6.228, 4.126, 5.873], [-6.238, 8.29, 5.875], [2.064, 8.361, 5.913], [-2.077, 4.133, 5.898], [-2.064, 8.337, 5.934], [2.025, 6.233, 7.423], [-6.162, 6.196, 7.45], [-2.051, 6.211, 7.484], [-2.041, 10.431, 7.564], [-2.166, 2.11, 7.585], [0.058, 2.053, 9.002], [-4.236, 10.347, 9.026], [0.018, 6.254, 9.124], [-4.109, 6.201, 9.084], [-4.2, 2.34, 9.279], [4.022, 8.287, 10.291], [-0.154, 8.431, 10.342], [0.198, 4.1, 10.371], [-4.097, 8.28, 10.373], [-4.138, 4.526, 10.958], [1.944, 8.648, 11.665], [-6.554, 3.586, 11.747], [-6.106, 7.918, 11.802], [-1.671, 3.807, 11.835], [-2.14, 8.201, 11.942], [-5.758, 5.617, 13.264], [-2.596, 5.77, 13.333], [0.201, 7.579, 13.382], [3.718, 7.739, 13.384], [0.365, 4.235, 13.835], [-2.328, 2.161, 13.869], [-1.763, 10.33, 13.867], [-4.428, 8.483, 13.949], [0.089, 1.586, 14.775], [1.941, 6.171, 14.82], [-4.296, 4.006, 14.781], [-2.069, 7.783, 15.041], [-6.154, 7.082, 15.519], [0.092, 9.141, 15.527], [-1.813, 4.339, 15.512], [-3.834, 10.568, 15.582], [2.53, 8.37, 16.412], [-6.497, 4.339, 16.423], [-0.254, 6.376, 16.45], [-3.769, 6.234, 16.433], [-3.593, 2.86, 17.221], [-5.672, 9.117, 17.222], [-2.231, 9.222, 17.296], [-0.172, 2.965, 17.184], [-6.066, 6.391, 18.165], [0.203, 8.444, 18.154], [-2.096, 4.919, 18.149], [-4.178, 11.174, 18.154], [-1.817, 1.521, 18.764], [-3.919, 7.734, 18.764], [-5.789, 3.065, 18.777], [0.438, 5.091, 18.775], [-1.482, 7.036, 19.753], [-7.717, 4.963, 19.761], [-4.283, 5.063, 19.759], [1.954, 7.134, 19.754], [-1.367, 3.624, 20.462], [-3.447, 9.84, 20.446], [-0.011, 9.942, 20.445], [-6.245, 7.873, 20.471], [-3.807, 7.165, 21.44], [2.394, 9.231, 21.441], [0.152, 5.673, 21.448], [-6.098, 3.529, 21.435], [0.38, 2.295, 22.047], [-1.661, 8.524, 22.056], [-3.566, 3.733, 22.051], [2.676, 5.84, 22.047], [0.76, 7.806, 23.065], [-5.484, 5.678, 22.927], [-2.058, 5.778, 22.987], [-4.15, 12.036, 22.996]]}}, {"contact_face": "(101)", "contact_strains_percent": [6.3, -5.2], "area_angstrom2": 69.1, "formula": "Al16As37Ge26Hf30In16", "electron_barrier_eV": 0.35, "hole_barrier_eV": 1.01, "interface_energy_J_per_m2": 0.52, "rough_electron_barriers_at_the_semiconductors_upper_and_lower_faces_from_the_field_in_its_middle_eV": [0.55, 0.15], "k_mesh": [4, 4, 1], "largest_force_eV_per_angstrom": 0.03, "relaxation_settled": true, "thickest_mixed_layer_angstrom": 0.0, "contact_atoms": 56, "contact_atoms_over_3.6_angstrom_from_the_semiconductors": 38, "structure_from_the_learned_potential": {"lattice_angstrom": [[8.311, 0.0, 0.0], [0.0, 8.311, 0.0], [4.144, -1.906, 40.56]], "species": ["Ge", "Ge", "Hf", "Hf", "Ge", "Ge", "Ge", "Hf", "Ge", "Ge", "Ge", "Hf", "Hf", "Hf", "Hf", "Hf", "As", "As", "As", "As", "As", "In", "In", "In", "In", "As", "As", "As", "As", "Al", "Al", "Al", "Al", "As", "As", "As", "As", "In", "In", "In", "In", "As", "As", "As", "As", "Al", "Al", "Al", "Al", "As", "As", "As", "As", "In", "In", "In", "In", "As", "As", "As", "As", "Al", "Al", "Al", "Al", "As", "As", "As", "As", "In", "In", "In", "In", "As", "As", "As", "As", "Al", "Al", "Al", "Al", "As", "As", "As", "As", "Ge", "Ge", "Hf", "Hf", "Hf", "Hf", "Hf", "Hf", "Hf", "Hf", "Ge", "Ge", "Ge", "Ge", "Ge", "Ge", "Hf", "Hf", "Ge", "Ge", "Hf", "Hf", "Hf", "Hf", "Ge", "Ge", "Hf", "Hf", "Ge", "Ge", "Ge", "Ge", "Hf", "Hf", "Ge", "Ge", "Hf", "Hf", "Hf", "Hf"], "cartesian_positions_angstrom": [[0.008, 1.386, -16.424], [4.164, 1.527, -16.328], [2.187, 7.95, -16.315], [6.138, 7.949, -16.314], [2.119, 5.128, -15.941], [6.212, 5.127, -15.942], [0.006, 6.646, -15.255], [0.01, 3.734, -14.886], [4.159, 6.514, -14.843], [6.236, 1.984, -14.578], [2.091, 1.982, -14.57], [4.163, 3.752, -14.504], [8.318, 0.492, -13.681], [4.168, 0.489, -13.634], [6.51, 6.095, -13.309], [1.812, 6.101, -13.306], [8.317, 4.36, -12.328], [2.088, 0.066, -11.897], [6.24, 0.056, -11.895], [5.383, 4.11, -11.897], [2.933, 4.116, -11.892], [2.099, 2.156, -10.236], [6.215, 2.154, -10.238], [6.176, 6.266, -10.186], [2.153, 6.278, -10.185], [8.314, 2.115, -8.673], [8.32, 6.201, -8.664], [4.158, 2.049, -8.593], [4.164, 6.258, -8.534], [0.002, -0.01, -7.304], [0.004, 4.167, -7.252], [4.159, 8.329, -7.196], [4.159, 4.136, -7.244], [6.261, 0.004, -5.917], [6.24, 4.152, -5.914], [2.055, 0.004, -5.918], [2.079, 4.152, -5.914], [6.233, 6.233, -4.298], [6.233, 2.078, -4.298], [2.078, 6.233, -4.298], [2.078, 2.078, -4.298], [0.0, 6.233, -2.695], [0.0, 2.078, -2.695], [4.156, 6.233, -2.695], [4.156, 2.078, -2.695], [0.0, 0.0, -1.348], [0.0, 4.156, -1.348], [4.156, 8.311, -1.348], [4.156, 4.156, -1.348], [6.233, 0.0, 0.0], [6.233, 4.156, 0.0], [2.078, 0.0, 0.0], [2.078, 4.156, 0.0], [6.233, 6.233, 1.603], [6.233, 2.078, 1.603], [2.078, 6.233, 1.603], [2.078, 2.078, 1.603], [0.0, 6.233, 3.206], [0.0, 2.078, 3.206], [4.156, 6.233, 3.206], [4.156, 2.078, 3.206], [0.0, 0.0, 4.554], [0.0, 4.156, 4.554], [4.156, 8.311, 4.554], [4.156, 4.156, 4.554], [6.233, -0.042, 5.964], [6.233, 4.195, 5.882], [2.077, -0.055, 5.904], [2.078, 4.183, 5.882], [2.076, 2.072, 7.404], [6.23, 2.128, 7.451], [2.075, 6.208, 7.563], [6.229, 6.174, 7.612], [0.016, 2.184, 9.021], [4.136, 2.186, 9.022], [0.02, 6.089, 9.239], [4.133, 6.09, 9.24], [4.128, 0.033, 10.156], [0.019, 0.032, 10.158], [0.756, 4.021, 10.6], [3.395, 4.022, 10.603], [6.23, 0.433, 11.525], [2.072, 0.496, 11.543], [4.136, 3.401, 12.954], [0.016, 3.404, 12.954], [2.077, 6.981, 13.226], [6.234, 6.964, 13.245], [4.17, 0.63, 13.348], [8.296, 0.633, 13.353], [4.147, 5.686, 14.402], [0.008, 5.687, 14.406], [6.233, 2.984, 14.704], [2.077, 2.976, 14.754], [2.075, 8.035, 15.851], [6.235, 8.029, 15.852], [8.301, 1.549, 15.878], [4.162, 1.542, 15.869], [2.075, 5.204, 16.181], [6.235, 5.196, 16.165], [4.153, 6.648, 17.097], [8.31, 6.658, 17.108], [4.154, 3.851, 17.444], [-0.001, 3.86, 17.47], [2.076, 2.017, 17.496], [6.232, 2.02, 17.484], [4.157, 0.552, 18.583], [-0.002, 0.564, 18.603], [2.074, 6.151, 18.916], [6.235, 6.149, 18.912], [4.154, 4.692, 19.993], [8.31, 4.712, 20.042], [2.07, 2.869, 20.053], [6.237, 2.868, 20.048], [2.07, 0.059, 20.404], [6.24, 0.057, 20.403], [4.154, 1.483, 21.264], [8.307, 1.528, 21.323], [4.155, 6.989, 21.587], [-0.002, 7.015, 21.661], [2.07, 5.171, 21.689], [6.237, 5.17, 21.687], [4.156, 3.703, 22.718], [-0.001, 3.731, 22.834], [2.093, 1.007, 23.111], [6.214, 1.007, 23.113]]}, "structure_relaxed_in_r2scan": {"lattice_angstrom": [[8.311, 0.0, 0.0], [0.0, 8.311, 0.0], [4.151, -1.845, 40.572]], "species": ["Ge", "Ge", "Hf", "Hf", "Ge", "Ge", "Ge", "Hf", "Ge", "Ge", "Ge", "Hf", "Hf", "Hf", "Hf", "Hf", "As", "As", "As", "As", "As", "In", "In", "In", "In", "As", "As", "As", "As", "Al", "Al", "Al", "Al", "As", "As", "As", "As", "In", "In", "In", "In", "As", "As", "As", "As", "Al", "Al", "Al", "Al", "As", "As", "As", "As", "In", "In", "In", "In", "As", "As", "As", "As", "Al", "Al", "Al", "Al", "As", "As", "As", "As", "In", "In", "In", "In", "As", "As", "As", "As", "Al", "Al", "Al", "Al", "As", "As", "As", "As", "Ge", "Ge", "Hf", "Hf", "Hf", "Hf", "Hf", "Hf", "Hf", "Hf", "Ge", "Ge", "Ge", "Ge", "Ge", "Ge", "Hf", "Hf", "Ge", "Ge", "Hf", "Hf", "Hf", "Hf", "Ge", "Ge", "Hf", "Hf", "Ge", "Ge", "Ge", "Ge", "Hf", "Hf", "Ge", "Ge", "Hf", "Hf", "Hf", "Hf"], "cartesian_positions_angstrom": [[0.002, 1.361, -16.416], [4.158, 1.506, -16.352], [2.198, 7.949, -16.285], [6.118, 7.949, -16.285], [2.111, 5.096, -15.965], [6.204, 5.096, -15.964], [0.002, 6.692, -15.237], [0.003, 3.738, -14.886], [4.158, 6.547, -14.833], [6.239, 1.998, -14.587], [2.077, 1.997, -14.586], [4.157, 3.756, -14.552], [8.312, 0.538, -13.643], [4.159, 0.53, -13.594], [6.536, 6.07, -13.34], [1.778, 6.071, -13.34], [8.313, 4.315, -12.245], [2.073, 0.033, -11.858], [6.243, 0.032, -11.857], [5.378, 4.113, -11.901], [2.936, 4.114, -11.901], [2.093, 2.174, -10.264], [6.219, 2.173, -10.263], [6.198, 6.217, -10.209], [2.116, 6.218, -10.209], [8.312, 2.109, -8.676], [8.312, 6.203, -8.641], [4.156, 2.057, -8.613], [4.157, 6.243, -8.569], [0.001, -0.0, -7.298], [0.001, 4.155, -7.255], [4.156, 8.321, -7.234], [4.156, 4.136, -7.258], [6.249, 0.004, -5.911], [6.234, 4.153, -5.905], [2.064, 0.003, -5.911], [2.079, 4.153, -5.905], [6.233, 6.233, -4.298], [6.233, 2.078, -4.298], [2.078, 6.233, -4.298], [2.078, 2.078, -4.298], [0.0, 6.233, -2.695], [0.0, 2.078, -2.695], [4.156, 6.233, -2.695], [4.156, 2.078, -2.695], [0.0, 0.0, -1.348], [0.0, 4.156, -1.348], [4.156, 8.311, -1.348], [4.156, 4.156, -1.348], [6.233, 0.0, 0.0], [6.233, 4.156, 0.0], [2.078, 0.0, 0.0], [2.078, 4.156, 0.0], [6.233, 6.233, 1.603], [6.233, 2.078, 1.603], [2.078, 6.233, 1.603], [2.078, 2.078, 1.603], [0.0, 6.233, 3.206], [0.0, 2.078, 3.206], [4.156, 6.233, 3.206], [4.156, 2.078, 3.206], [0.0, 0.0, 4.554], [0.0, 4.156, 4.554], [4.156, 8.311, 4.554], [4.156, 4.156, 4.554], [6.233, -0.032, 5.956], [6.233, 4.204, 5.881], [2.078, -0.05, 5.903], [2.078, 4.193, 5.886], [2.076, 2.077, 7.415], [6.232, 2.135, 7.454], [2.076, 6.216, 7.581], [6.232, 6.184, 7.615], [0.013, 2.194, 9.016], [4.14, 2.195, 9.016], [0.012, 6.089, 9.24], [4.14, 6.09, 9.241], [4.136, 0.047, 10.161], [0.016, 0.045, 10.162], [0.762, 4.021, 10.616], [3.391, 4.021, 10.617], [6.232, 0.465, 11.531], [2.075, 0.495, 11.549], [4.143, 3.371, 12.934], [0.009, 3.372, 12.934], [2.077, 6.918, 13.199], [6.231, 6.913, 13.204], [4.161, 0.564, 13.36], [8.303, 0.564, 13.365], [4.154, 5.68, 14.443], [-0.002, 5.686, 14.441], [6.231, 2.957, 14.682], [2.077, 2.949, 14.709], [2.077, 8.038, 15.836], [6.23, 8.037, 15.836], [8.304, 1.532, 15.872], [4.159, 1.528, 15.866], [2.073, 5.164, 16.172], [6.234, 5.16, 16.168], [4.155, 6.663, 17.099], [8.308, 6.675, 17.105], [4.153, 3.841, 17.431], [-0.002, 3.844, 17.443], [2.077, 2.03, 17.501], [6.23, 2.033, 17.498], [4.155, 0.568, 18.596], [-0.004, 0.581, 18.613], [2.071, 6.146, 18.889], [6.235, 6.145, 18.89], [4.153, 4.704, 19.994], [8.309, 4.709, 20.025], [2.075, 2.896, 20.077], [6.232, 2.896, 20.075], [2.072, 0.062, 20.38], [6.234, 0.062, 20.381], [4.154, 1.534, 21.3], [8.309, 1.569, 21.343], [4.153, 7.003, 21.589], [-0.003, 7.029, 21.633], [2.066, 5.212, 21.71], [6.241, 5.212, 21.71], [4.154, 3.767, 22.768], [-0.002, 3.786, 22.878], [2.098, 1.018, 23.088], [6.209, 1.018, 23.089]]}}, {"contact_face": "(101)", "contact_strains_percent": [6.1, -5.1], "area_angstrom2": 103.6, "formula": "Al24As56Ge36Hf44In24", "electron_barrier_eV": 0.55, "hole_barrier_eV": 0.81, "interface_energy_J_per_m2": 0.58, "k_mesh": [4, 2, 1], "largest_force_eV_per_angstrom": 0.113, "relaxation_settled": true, "thickest_mixed_layer_angstrom": 0.0, "contact_atoms": 80, "contact_atoms_over_3.6_angstrom_from_the_semiconductors": 55, "structure_from_the_learned_potential": {"lattice_angstrom": [[4.156, 8.311, 0.0], [-8.311, 8.311, 0.0], [-3.142, 0.359, 40.083]], "species": ["Ge", "Ge", "Ge", "Ge", "Hf", "Hf", "Hf", "Ge", "Ge", "Hf", "Hf", "Hf", "Hf", "Hf", "Hf", "Hf", "Hf", "As", "As", "As", "As", "As", "As", "As", "In", "In", "In", "In", "In", "In", "As", "As", "As", "As", "As", "As", "Al", "Al", "Al", "Al", "Al", "Al", "As", "As", "As", "As", "As", "As", "In", "In", "In", "In", "In", "In", "As", "As", "As", "As", "As", "As", "Al", "Al", "Al", "Al", "Al", "Al", "As", "As", "As", "As", "As", "As", "In", "In", "In", "In", "In", "In", "As", "As", "As", "As", "As", "As", "Al", "Al", "Al", "Al", "Al", "Al", "As", "As", "As", "As", "As", "As", "In", "In", "In", "In", "In", "In", "As", "As", "As", "As", "As", "As", "Al", "Al", "Al", "Al", "Al", "Al", "As", "As", "As", "As", "As", "As", "As", "Hf", "Hf", "Hf", "Hf", "Hf", "Hf", "Ge", "Ge", "Hf", "Ge", "Hf", "Hf", "Ge", "Ge", "Ge", "Ge", "Ge", "Ge", "Hf", "Ge", "Hf", "Ge", "Hf", "Ge", "Hf", "Hf", "Hf", "Hf", "Hf", "Hf", "Ge", "Ge", "Ge", "Hf", "Hf", "Hf", "Ge", "Ge", "Ge", "Ge", "Ge", "Ge", "Hf", "Hf", "Hf", "Ge", "Ge", "Ge", "Hf", "Hf", "Hf", "Hf", "Hf", "Hf", "Ge", "Ge", "Ge", "Hf", "Hf", "Hf", "Ge", "Ge", "Ge"], "cartesian_positions_angstrom": [[-3.617, 12.437, -15.423], [1.971, 6.963, -15.406], [-0.832, 9.741, -15.315], [-6.094, 7.942, -15.159], [-6.041, 10.61, -15.097], [-0.412, 5.107, -15.149], [-3.264, 7.838, -15.061], [-0.651, 2.471, -15.041], [-3.205, 5.211, -14.742], [-1.746, 13.756, -14.08], [3.844, 8.341, -14.028], [0.974, 11.072, -13.741], [-5.382, 13.462, -13.565], [0.026, 7.855, -13.586], [-2.766, 10.577, -13.553], [-5.562, 8.41, -12.616], [0.225, 2.826, -12.574], [0.366, 5.447, -12.571], [-5.285, 11.066, -12.463], [-3.442, 14.862, -12.352], [-2.699, 8.112, -12.276], [-1.073, 12.067, -12.146], [2.028, 8.915, -12.099], [-2.032, 3.953, -11.624], [-2.175, 10.332, -10.411], [2.273, 6.347, -10.588], [-2.066, 6.238, -10.309], [-6.257, 9.816, -10.045], [-6.208, 6.832, -10.007], [1.979, 10.385, -9.858], [0.124, 6.28, -8.803], [-4.137, 10.419, -8.632], [-4.192, 14.626, -8.588], [-4.094, 6.209, -8.616], [0.025, 2.08, -8.491], [-0.221, 10.304, -8.57], [-0.033, 12.44, -7.256], [-4.092, 8.309, -7.26], [-4.154, 12.522, -7.278], [-0.009, -0.009, -7.148], [0.028, 4.266, -7.308], [-0.02, 8.225, -7.272], [-2.094, 12.474, -5.908], [-6.187, 8.31, -5.905], [-6.23, 12.481, -5.927], [2.038, 8.314, -5.892], [-2.069, 4.156, -5.952], [-2.058, 8.292, -5.89], [-2.078, 10.389, -4.298], [-6.233, 6.233, -4.298], [-6.233, 10.389, -4.298], [2.078, 6.233, -4.298], [2.078, 10.389, -4.298], [-2.078, 6.233, -4.298], [0.0, 10.389, -2.695], [-4.156, 6.233, -2.695], [-4.156, 10.389, -2.695], [-4.156, 14.545, -2.695], [0.0, 2.078, -2.695], [0.0, 6.233, -2.695], [0.0, 12.467, -1.348], [-4.156, 8.311, -1.348], [-4.156, 12.467, -1.348], [0.0, 0.0, -1.348], [0.0, 4.156, -1.348], [0.0, 8.311, -1.348], [-2.078, 12.467, 0.0], [-6.233, 8.311, 0.0], [-6.233, 12.467, 0.0], [2.078, 8.311, 0.0], [-2.078, 4.156, 0.0], [-2.078, 8.311, 0.0], [-2.078, 10.389, 1.603], [-6.233, 6.233, 1.603], [-6.233, 10.389, 1.603], [2.078, 6.233, 1.603], [2.078, 10.389, 1.603], [-2.078, 6.233, 1.603], [0.0, 10.389, 3.206], [-4.156, 6.233, 3.206], [-4.156, 10.389, 3.206], [-4.156, 14.545, 3.206], [0.0, 2.078, 3.206], [0.0, 6.233, 3.206], [0.0, 12.467, 4.554], [-4.156, 8.311, 4.554], [-4.156, 12.467, 4.554], [0.0, 0.0, 4.554], [0.0, 4.156, 4.554], [0.0, 8.311, 4.554], [-2.081, 12.473, 5.909], [-6.21, 8.305, 5.927], [-6.222, 12.438, 5.931], [2.077, 8.301, 5.844], [-2.089, 4.174, 5.926], [-2.098, 8.291, 5.923], [-2.056, 2.037, 7.439], [2.052, 6.26, 7.448], [-2.042, 10.39, 7.489], [-2.113, 14.535, 7.526], [-6.111, 10.365, 7.564], [-2.194, 6.238, 7.57], [0.024, 1.968, 9.021], [-0.02, 6.276, 9.051], [0.05, 10.291, 9.072], [-4.222, 14.673, 9.102], [-3.999, 10.478, 9.241], [-4.285, 6.142, 9.247], [0.016, 4.103, 10.163], [-4.221, 8.324, 10.475], [-4.284, 12.678, 10.518], [-0.044, 8.28, 10.52], [0.144, 12.262, 10.537], [-0.037, 0.056, 10.61], [-1.857, 4.129, 11.642], [1.898, 4.074, 11.659], [-2.271, 7.641, 11.901], [-6.193, 8.812, 11.914], [2.038, 8.286, 12.113], [-1.008, 11.261, 12.45], [-3.388, 13.969, 12.467], [2.369, 5.952, 13.404], [-0.498, 8.832, 13.416], [-3.428, 11.43, 13.472], [-4.299, 8.352, 13.733], [-6.952, 10.893, 13.763], [-1.71, 5.671, 13.77], [-1.438, 2.97, 13.813], [-4.261, 5.841, 14.555], [2.685, 8.8, 14.846], [-6.95, 8.499, 14.804], [0.05, 11.506, 14.951], [-2.836, 14.194, 15.002], [0.337, 6.852, 15.106], [-2.424, 9.612, 15.265], [-5.255, 12.403, 15.286], [3.037, 6.452, 16.175], [-2.445, 11.906, 16.2], [0.309, 9.172, 16.184], [0.627, 4.55, 16.472], [-2.169, 4.574, 16.456], [-4.948, 10.044, 16.492], [0.438, 1.893, 16.489], [-2.114, 7.256, 16.515], [-4.961, 7.399, 16.534], [-7.532, 7.752, 17.664], [-2.046, 2.201, 17.679], [-4.717, 4.977, 17.613], [1.172, 7.341, 17.984], [-1.566, 10.109, 18.023], [-4.352, 12.905, 17.994], [1.386, 4.894, 19.056], [-1.375, 7.67, 19.086], [-4.15, 10.45, 19.061], [-7.039, 10.549, 19.12], [-1.493, 5.018, 19.112], [-4.244, 7.796, 19.151], [3.042, 8.69, 19.45], [0.27, 11.478, 19.474], [-2.454, 14.226, 19.457], [-6.687, 8.228, 20.42], [-1.173, 2.696, 20.423], [-3.92, 5.476, 20.424], [3.375, 6.362, 20.716], [0.6, 9.141, 20.744], [-2.171, 11.905, 20.76], [-5.048, 12.018, 20.791], [0.489, 6.476, 20.785], [-2.272, 9.252, 20.816], [-4.835, 9.577, 21.889], [0.704, 4.021, 21.873], [-2.069, 6.812, 21.903], [-0.25, 0.855, 22.219], [-3.049, 3.668, 22.261], [-5.756, 6.427, 22.255], [-4.137, 15.001, 23.297], [1.331, 9.52, 23.316], [-1.483, 12.328, 23.376], [-4.303, 12.364, 23.376], [1.27, 6.839, 23.348], [-1.56, 9.652, 23.396], [-6.705, 10.5, 23.696], [-1.124, 4.994, 23.709], [-3.932, 7.801, 23.74]]}, "structure_relaxed_in_r2scan": {"lattice_angstrom": [[4.156, 8.311, 0.0], [-8.311, 8.311, 0.0], [-3.12, 0.358, 40.081]], "species": ["Ge", "Ge", "Ge", "Ge", "Hf", "Hf", "Hf", "Ge", "Ge", "Hf", "Hf", "Hf", "Hf", "Hf", "Hf", "Hf", "Hf", "As", "As", "As", "As", "As", "As", "As", "In", "In", "In", "In", "In", "In", "As", "As", "As", "As", "As", "As", "Al", "Al", "Al", "Al", "Al", "Al", "As", "As", "As", "As", "As", "As", "In", "In", "In", "In", "In", "In", "As", "As", "As", "As", "As", "As", "Al", "Al", "Al", "Al", "Al", "Al", "As", "As", "As", "As", "As", "As", "In", "In", "In", "In", "In", "In", "As", "As", "As", "As", "As", "As", "Al", "Al", "Al", "Al", "Al", "Al", "As", "As", "As", "As", "As", "As", "In", "In", "In", "In", "In", "In", "As", "As", "As", "As", "As", "As", "Al", "Al", "Al", "Al", "Al", "Al", "As", "As", "As", "As", "As", "As", "As", "Hf", "Hf", "Hf", "Hf", "Hf", "Hf", "Ge", "Ge", "Hf", "Ge", "Hf", "Hf", "Ge", "Ge", "Ge", "Ge", "Ge", "Ge", "Hf", "Ge", "Hf", "Ge", "Hf", "Ge", "Hf", "Hf", "Hf", "Hf", "Hf", "Hf", "Ge", "Ge", "Ge", "Hf", "Hf", "Hf", "Ge", "Ge", "Ge", "Ge", "Ge", "Ge", "Hf", "Hf", "Hf", "Ge", "Ge", "Ge", "Hf", "Hf", "Hf", "Hf", "Hf", "Hf", "Ge", "Ge", "Ge", "Hf", "Hf", "Hf", "Ge", "Ge", "Ge"], "cartesian_positions_angstrom": [[-3.64, 12.456, -15.411], [1.984, 6.98, -15.372], [-0.857, 9.73, -15.322], [-6.076, 7.941, -15.158], [-6.04, 10.592, -15.086], [-0.393, 5.08, -15.16], [-3.263, 7.851, -15.068], [-0.652, 2.447, -15.045], [-3.188, 5.221, -14.749], [-1.721, 13.751, -14.102], [3.916, 8.341, -13.985], [0.964, 11.062, -13.791], [-5.385, 13.489, -13.513], [-0.021, 7.849, -13.576], [-2.759, 10.589, -13.554], [-5.545, 8.434, -12.6], [0.229, 2.826, -12.586], [0.3, 5.448, -12.582], [-5.275, 11.091, -12.452], [-3.358, 14.826, -12.321], [-2.673, 8.108, -12.295], [-1.064, 12.076, -12.13], [2.013, 8.893, -12.111], [-2.07, 3.959, -11.62], [-2.177, 10.34, -10.409], [2.292, 6.342, -10.604], [-2.072, 6.242, -10.319], [-6.306, 9.828, -10.066], [-6.235, 6.867, -9.954], [1.994, 10.375, -9.884], [0.122, 6.271, -8.806], [-4.162, 10.418, -8.633], [-4.208, 14.618, -8.546], [-4.093, 6.212, -8.608], [0.008, 2.075, -8.46], [-0.215, 10.303, -8.575], [-0.029, 12.44, -7.264], [-4.097, 8.314, -7.261], [-4.145, 12.506, -7.266], [-0.011, -0.014, -7.132], [0.022, 4.264, -7.303], [-0.019, 8.221, -7.281], [-2.085, 12.471, -5.898], [-6.186, 8.314, -5.891], [-6.231, 12.478, -5.917], [2.031, 8.315, -5.88], [-2.072, 4.156, -5.94], [-2.059, 8.293, -5.886], [-2.078, 10.389, -4.298], [-6.233, 6.233, -4.298], [-6.233, 10.389, -4.298], [2.078, 6.233, -4.298], [2.078, 10.389, -4.298], [-2.078, 6.233, -4.298], [0.0, 10.389, -2.695], [-4.156, 6.233, -2.695], [-4.156, 10.389, -2.695], [-4.156, 14.545, -2.695], [0.0, 2.078, -2.695], [0.0, 6.233, -2.695], [0.0, 12.467, -1.348], [-4.156, 8.311, -1.348], [-4.156, 12.467, -1.348], [0.0, 0.0, -1.348], [0.0, 4.156, -1.348], [0.0, 8.311, -1.348], [-2.078, 12.467, 0.0], [-6.233, 8.311, 0.0], [-6.233, 12.467, 0.0], [2.078, 8.311, 0.0], [-2.078, 4.156, 0.0], [-2.078, 8.311, 0.0], [-2.078, 10.389, 1.603], [-6.233, 6.233, 1.603], [-6.233, 10.389, 1.603], [2.078, 6.233, 1.603], [2.078, 10.389, 1.603], [-2.078, 6.233, 1.603], [0.0, 10.389, 3.206], [-4.156, 6.233, 3.206], [-4.156, 10.389, 3.206], [-4.156, 14.545, 3.206], [0.0, 2.078, 3.206], [0.0, 6.233, 3.206], [0.0, 12.467, 4.554], [-4.156, 8.311, 4.554], [-4.156, 12.467, 4.554], [0.0, 0.0, 4.554], [0.0, 4.156, 4.554], [0.0, 8.311, 4.554], [-2.08, 12.482, 5.892], [-6.212, 8.32, 5.921], [-6.226, 12.449, 5.925], [2.078, 8.311, 5.841], [-2.083, 4.184, 5.919], [-2.094, 8.298, 5.916], [-2.035, 2.05, 7.441], [2.048, 6.271, 7.457], [-2.036, 10.404, 7.483], [-2.109, 14.542, 7.52], [-6.118, 10.381, 7.574], [-2.185, 6.244, 7.576], [0.024, 1.986, 9.037], [-0.017, 6.315, 9.066], [0.064, 10.322, 9.046], [-4.217, 14.671, 9.091], [-4.0, 10.5, 9.217], [-4.277, 6.154, 9.234], [-0.009, 4.134, 10.189], [-4.22, 8.353, 10.447], [-4.252, 12.692, 10.542], [-0.07, 8.34, 10.533], [0.178, 12.288, 10.533], [-0.033, 0.036, 10.63], [-1.848, 4.084, 11.672], [1.925, 4.049, 11.644], [-2.303, 7.655, 11.878], [-6.175, 8.816, 11.861], [2.032, 8.339, 12.143], [-0.991, 11.239, 12.407], [-3.381, 14.048, 12.438], [2.37, 5.977, 13.351], [-0.512, 8.833, 13.408], [-3.369, 11.466, 13.495], [-4.346, 8.34, 13.737], [-6.973, 10.905, 13.737], [-1.765, 5.716, 13.722], [-1.424, 3.031, 14.003], [-4.265, 5.837, 14.596], [2.672, 8.775, 14.887], [-7.001, 8.48, 14.745], [-0.025, 11.508, 14.964], [-2.843, 14.178, 15.016], [0.329, 6.86, 15.077], [-2.44, 9.592, 15.246], [-5.273, 12.397, 15.25], [3.021, 6.432, 16.189], [-2.505, 11.874, 16.239], [0.298, 9.18, 16.196], [0.567, 4.503, 16.393], [-2.22, 4.576, 16.445], [-4.943, 10.033, 16.484], [0.473, 1.861, 16.505], [-2.117, 7.239, 16.528], [-4.975, 7.405, 16.549], [-7.531, 7.74, 17.653], [-2.01, 2.202, 17.642], [-4.743, 4.974, 17.623], [1.156, 7.32, 17.998], [-1.565, 10.086, 18.049], [-4.377, 12.874, 18.012], [1.353, 4.863, 19.015], [-1.38, 7.647, 19.094], [-4.143, 10.432, 19.072], [-7.018, 10.532, 19.136], [-1.502, 5.008, 19.117], [-4.245, 7.788, 19.165], [3.05, 8.679, 19.429], [0.297, 11.462, 19.467], [-2.474, 14.214, 19.45], [-6.693, 8.215, 20.436], [-1.179, 2.681, 20.415], [-3.929, 5.453, 20.433], [3.364, 6.352, 20.698], [0.616, 9.118, 20.74], [-2.154, 11.888, 20.748], [-5.058, 12.02, 20.789], [0.497, 6.466, 20.77], [-2.271, 9.244, 20.83], [-4.828, 9.578, 21.887], [0.702, 4.032, 21.854], [-2.049, 6.795, 21.894], [-0.249, 0.861, 22.217], [-3.03, 3.65, 22.282], [-5.75, 6.412, 22.257], [-4.13, 15.002, 23.272], [1.348, 9.504, 23.323], [-1.458, 12.312, 23.367], [-4.293, 12.38, 23.373], [1.268, 6.847, 23.338], [-1.552, 9.653, 23.414], [-6.696, 10.521, 23.682], [-1.095, 4.992, 23.722], [-3.912, 7.781, 23.731]]}}], "notes_on_the_results": {"notes": ["in cells 1, 2, 3 and 4 the two interfaces together are rich in the semiconductor's anions, as the search could choose among a face's endings and add atoms; a real contact with fewer to draw on could have another barrier", "the search could add or remove atoms at the chemical potentials given, as if from a reservoir, and the interface energy includes what that gained; had the two crystals been their only source, with pure elements left over or the alloy's proportions shifted, the same cells would give 1.29 J/m², or less if those elements reacted in turn", "along (001) this ordered alloy is a stack of pure planes, and the search tried only three of each face's four endings, so which parent compound's layer meets the contact, and a surplus of up to a plane, may come from that limit or from only a slight preference"]}, "run_times": ["structure search with the learned potential PET-MAD, 4 runs (125 to 184 atoms): 572 to 1,259 s each on 16 vCPUs (AMD EPYC).", "r²SCAN relaxation in our DFT code, 3 runs (125 to 173 atoms): 279 to 403 s each on 16 vCPUs (AMD EPYC).", "r²SCAN single point in our DFT code (173 atoms): 839 s on 60 vCPUs (Intel Xeon).", "r²SCAN single point in our DFT code, 2 runs (159 to 184 atoms): 175 to 222 s each on 60 vCPUs (AMD EPYC).", "r²SCAN single point in our DFT code (125 atoms): 314 s on 16 vCPUs (AMD EPYC).", "r²SCAN relaxation in our DFT code (184 atoms): 156 s on 60 vCPUs (AMD EPYC)."]}